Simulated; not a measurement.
{"formula": "MgCrTiS4", "space_group": "Imma", "property": "phonon spectrum", "method": {"name": "harmonic phonons by finite displacements in r²SCAN", "program": "Our DFT code for the forces and phonopy 4.13 for the dynamical matrices, with our own scripts for the force constants, their interpolation and the sums", "known_error": "In our tests of r²SCAN, 11 of 136 crystals with a measured structure had an imaginary mode, and in 7 crystals whose lowest mode was at 20i to 73i cm⁻¹, VASP's lay within 9 cm⁻¹ of it. Those tests had phonopy's usual interpolation, and not this one, which hasn't been tested against measurement. It's least sure for the softest sound waves, which it can make too stiff or too soft, above all in layers, chains or molecules."}, "notes": ["The force constants are from frozen waves at 5 distinct wavevectors, on a superlattice that is at least 14 Å across.", "The electrons are smeared by 0.15 eV, which weakens any anomaly that comes from the Fermi surface.", "The zone's boundary is listed only where a wave doubles the cell.", "The k-points can move a metal's low modes far: in our tests a denser mesh raised one by half in one metal, and made a large imaginary one real in another.", "A negative frequency is an imaginary one.", "Wavevectors q are in the reciprocal axes of the conventional cell.", "The remaining notes are on the crystal's structure and ground state.", "Without a U, r²SCAN can turn an insulating sulfide or selenide with moments into a metal, as r²SCAN did GaV₄S₈ in our tests, though most such metals had no gap in HSE06 either.", "r²SCAN can give a metal moments that are too large, or that the real one lacks, and can choose the wrong order."], "caution": "Some of these results are doubtful; see the notes after them.", "values": {"has_imaginary_modes": true, "most_imaginary_frequency_cm-1": -216, "most_imaginary_at": "q = (0, 0, 1)", "highest_frequency_cm-1": 398, "optical_frequencies_at_gamma_cm-1": [116, 119, 123, 130, 131, 133, 153, 171, 171, 179, 186, 211, 212, 219, 224, 230, 245, 258, 265, 268, 269, 270, 275, 279, 280, 280, 282, 284, 294, 305, 307, 363, 370, 372, 373, 377, 379, 380, 386], "frequencies_at_zone_boundary_cm-1": {"q = (0, 0, 1)": [-216, 76, 86, 93, 102, 109, 123, 130, 131, 141, 181, 187, 199, 205, 219, 224, 224, 227, 231, 231, 232, 237, 253, 253, 258, 258, 265, 267, 269, 282, 290, 294, 308, 311, 350, 353, 365, 372, 373, 382, 389, 398], "q = (1/2, 0, 1/2)": [-47, 66, 95, 98, 104, 117, 137, 138, 145, 148, 148, 171, 202, 210, 213, 222, 228, 229, 233, 239, 250, 252, 256, 257, 263, 266, 267, 269, 271, 272, 279, 281, 284, 290, 351, 371, 372, 375, 377, 378, 383, 396], "q = (1/2, 1/2, 0)": [53, 53, 90, 90, 114, 114, 137, 137, 150, 150, 177, 177, 190, 190, 218, 218, 221, 221, 234, 234, 254, 254, 256, 256, 259, 259, 262, 262, 272, 272, 289, 289, 305, 305, 347, 347, 368, 368, 376, 376, 392, 392], "q = (0, 1/2, 1/2)": [55, 64, 64, 86, 110, 132, 141, 143, 147, 148, 153, 170, 206, 211, 219, 222, 222, 227, 229, 238, 240, 256, 259, 263, 268, 270, 271, 272, 275, 275, 295, 299, 299, 301, 337, 368, 370, 371, 374, 386, 391, 394]}, "dispersion_cm-1": {"(ζ, 0, 0)": {"ζ = 0": [0, 0, 0, 116, 119, 123, 130, 131, 133, 153, 171, 171, 179, 186, 211, 212, 219, 224, 230, 245, 258, 265, 268, 269, 270, 275, 279, 280, 280, 282, 284, 294, 305, 307, 363, 370, 372, 373, 377, 379, 380, 386], "ζ = 1/2*": [-31, 72, 87, 101, 106, 119, 123, 124, 140, 152, 163, 168, 208, 212, 214, 214, 219, 231, 235, 236, 239, 251, 258, 258, 258, 266, 267, 267, 271, 275, 277, 285, 291, 299, 349, 367, 372, 373, 375, 379, 384, 394], "ζ = 1": [-216, 76, 86, 93, 102, 109, 123, 130, 131, 141, 181, 187, 199, 205, 219, 224, 224, 227, 231, 231, 232, 237, 253, 253, 258, 258, 265, 267, 269, 282, 290, 294, 308, 311, 350, 353, 365, 372, 373, 382, 389, 398]}, "(0, ζ, 0)": {"ζ = 0": [0, 0, 0, 116, 119, 123, 130, 131, 133, 153, 171, 171, 179, 186, 211, 212, 219, 224, 230, 245, 258, 265, 268, 269, 270, 275, 279, 280, 280, 282, 284, 294, 305, 307, 363, 370, 372, 373, 377, 379, 380, 386], "ζ = 1/2*": [26, 41, 86, 99, 113, 124, 131, 137, 142, 151, 155, 164, 205, 213, 214, 217, 221, 227, 234, 239, 240, 244, 261, 263, 270, 273, 274, 276, 276, 284, 285, 290, 297, 309, 343, 367, 367, 371, 376, 386, 389, 391], "ζ = 1": [-216, 76, 86, 93, 102, 109, 123, 130, 131, 141, 181, 187, 199, 205, 219, 224, 224, 227, 231, 231, 232, 237, 253, 253, 258, 258, 265, 267, 269, 282, 290, 294, 308, 311, 350, 353, 365, 372, 373, 382, 389, 398]}, "(0, 0, ζ)": {"ζ = 0": [0, 0, 0, 116, 119, 123, 130, 131, 133, 153, 171, 171, 179, 186, 211, 212, 219, 224, 230, 245, 258, 265, 268, 269, 270, 275, 279, 280, 280, 282, 284, 294, 305, 307, 363, 370, 372, 373, 377, 379, 380, 386], "ζ = 1/2*": [-89, 46, 88, 91, 107, 116, 118, 132, 138, 139, 151, 176, 183, 216, 218, 219, 220, 225, 235, 242, 242, 246, 262, 263, 264, 265, 273, 273, 273, 277, 288, 295, 301, 310, 352, 367, 369, 373, 377, 384, 384, 389], "ζ = 1": [-216, 76, 86, 93, 102, 109, 123, 130, 131, 141, 181, 187, 199, 205, 219, 224, 224, 227, 231, 231, 232, 237, 253, 253, 258, 258, 265, 267, 269, 282, 290, 294, 308, 311, 350, 353, 365, 372, 373, 382, 389, 398]}}, "density_of_states": {"bin_width_cm-1": 20, "percent_of_modes": [0, 1, 1, 2, 4, 5, 6, 5, 3, 2, 7, 11, 8, 16, 7, 3, 0, 3, 10, 6], "percent_imaginary": 0.9}, "mean_frequency_cm-1": null, "zero_point_energy_meV_per_atom": null, "vibrational_entropy_J_per_K_mol_atoms": null, "isochoric_heat_capacity_J_per_K_mol_atoms": null}, "structure": {"cell": {"a": 7.221, "b": 7.317, "c": 10.313}, "sites": [["Mg", "4e", 0, 0.25, 0.6261], ["Cr", "4a", 0, 0, 0], ["Ti", "4c", 0.25, 0.25, 0.25], ["S", "8h", 0, 0.0175, 0.2363], ["S", "8i", 0.2245, 0.25, 0.0089]], "relaxed_in": "r²SCAN", "starting_structure": "a calculated one from the Materials Project"}, "ground_state": {"method": "r²SCAN", "program": "our DFT code", "energy_above_hull_meV_per_atom": 48, "magnetic_order": "ferromagnetic"}, "notes_on_the_results": {"notes": ["For the interpolation, each force constant is shared among its pair's periodic images, with weights that fall as the seventh power of their distance, and the shares are then adjusted to meet Born and Huang's conditions of rotational invariance and zero stress. That leaves the modes at the superlattice's own wavevectors as they were calculated.", "The imaginary modes weren't calculated again with more k-points, although too few can make one where the bands are steep.", "There are imaginary modes at 2 of the 5 wavevectors that were calculated. The lowest calculated mode is 216i cm⁻¹ at the zone-boundary point q = (0, 0, 1). It has 81% of its kinetic energy on S. S moves furthest. So in r²SCAN the crystal would distort at 0 K, but that functional can invent such a mode in a magnetic metal. In our test it gave a stable ferromagnet (hcp Co) a mode of about 250i cm⁻¹ in two codes, where PBEsol has a real one at 266 cm⁻¹.", "The sums over the modes don't count as values, since they need every mode to be real. With every imaginary mode, which is 0.9% of all, taken as a real one of the same size, the sums over the zone give a mean frequency of 237 cm⁻¹, a zero-point energy of 44.1 meV per atom, and at 298 K an entropy of 25.7 and a heat capacity of 22.1 J/(K·mol of atoms). The lowest gap in the spectrum runs from 311 to 337 cm⁻¹.", "It's calculated as a metal, without LO–TO splitting, so if the real crystal has a gap, the top of each band of modes may be too low.", "The forces are those of its calculated ferromagnetic order at 0 K.", "The dispersion's lines are in the reciprocal axes of the conventional cell, and run from Γ up to the wave that doubles the primitive cell. A point with * is interpolated, which is least sure for the lowest branches, and can make a real mode imaginary, or an imaginary one real."]}, "run_times": {"this_property": ["Our DFT code, r²SCAN single point, 65 runs (spin-polarised): from 14 s (14 atoms, 6×6×6 k-mesh) to 4.5 min (28 atoms, 108 k-points) on 16 vCPUs, summing to 2.5 h.", "phonopy, phonon spectrum and thermal properties from given force constants (14 atoms): 2 s on 4 vCPUs (AMD EPYC).", "phonopy, phonon spectrum and thermal properties from given force constants (14 atoms): 4 s on 1 vCPU (Intel Xeon).", "phonopy, phonon density of states from given force constants (14 atoms): 1 s on 1 vCPU (Intel Xeon).", "phonopy, phonon dispersion from given force constants (14 atoms): 1 s on 1 vCPU (Intel Xeon).", "Together these used 40 vCPU-hours."]}}